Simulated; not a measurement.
{"formula": "Cs3NaOs2O8", "space_group": "P-3m1", "property": "effective masses", "method": {"name": "r²SCAN without spin–orbit coupling or phonons, as the bare bands' conductivity masses, averaged over each edge's carriers at 300 K", "program": "The DFT code and BoltzTraP2 26.3.1"}, "notes": ["A carrier's mass is the harmonic mean over directions.", "The distance to the next band is the least at one k-point, among the states within 0.1 eV of the edge.", "The masses are averaged over magnetic domains.", "Spin–orbit coupling on its heavy atoms can change the masses markedly.", "The moments are held in their order, which a real crystal may have lost at 300 K. Another order, even of nearly the same energy, can halve or double a heavy mass.", "The remaining notes are on the crystal's structure and ground state.", "With spin–orbit coupling a gap in r²SCAN is usually too narrow, so it needn't be nearer the real one than the gap without.", "The magnetic orders were compared without spin–orbit coupling, which is strong on Os, and can change which is lowest.", "r²SCAN can choose the wrong magnetic order, or give one to a crystal that really has none."], "caution": "Some of these results are doubtful; see the notes after them.", "structure": {"cell": {"a": 6.291, "c": 8.303}, "sites": [["Cs", "1a", 0, 0, 0], ["Cs", "2d", "1/3", "2/3", 0.3386], ["Na", "1b", 0, 0, 0.5], ["Os", "2d", "1/3", "2/3", 0.7731], ["O", "2d", "1/3", "2/3", 0.9858], ["O", "6i", 0.1807, 0.8193, 0.6883]], "relaxed_in": "r²SCAN", "starting_structure": "a calculated one, made by putting other elements into a structure from the Materials Project or the Crystallography Open Database and relaxing it with the learned potential PET-OMat"}, "values": {"electron_mass_mₑ": 7.7, "electron_masses_by_direction_mₑ": {"in the ab plane": 10, "along c": 5.0}, "electron_density_of_states_mass_mₑ": 6.6, "effective_density_of_conduction_states_at_300_K_per_cm3": 4.2e+20, "distance_to_the_next_conduction_band_of_its_spin_eV": 0.01, "hole_mass_mₑ": 18, "hole_masses_by_direction_mₑ": {"in the ab plane": 16, "along c": 21}, "hole_density_of_states_mass_mₑ": 15, "effective_density_of_valence_states_at_300_K_per_cm3": 1.4e+21, "distance_to_the_next_valence_band_of_its_spin_eV": 0.0}, "ground_state": {"method": "r²SCAN", "program": "dft", "energy_above_hull_meV_per_atom": 38, "magnetic_order": "antiferromagnetic"}, "notes_on_the_results": {"notes": ["The gap of these bands, 1.27 eV, is well under HSE06's, 2.47, so their edges may be other states than the real ones, or have other shapes.", "The magnetic cell is twice as large as the crystal's primitive cell. That folds the bands, so the next band can be the same one, brought from another wavevector.", "The remaining notes are on the crystal's structure and ground state.", "Without a U, the gap in r²SCAN of a compound with moments on an open d shell can be several times too narrow."], "on_the_method": {"known_error": "We have no test on magnets or on bands as narrow as its electrons' and holes', whose masses depend strongly on the functional, and whose real carriers often hop as small polarons."}}, "run_times": {"this_property": ["r²SCAN single point with band energies, 6 runs (28 atoms, 72 k-points, spin-polarised): from 23 s (bands at 30 k-points) to 3.8 min (bands at 216 k-points) on 16 vCPUs, summing to 10 min.", "BoltzTraP2, band interpolation and Boltzmann transport (28 atoms, 16 bands, 211 irreducible k-points): 5 s on 4 vCPUs (AMD EPYC).", "Together these used 2.7 vCPU-hours."]}}